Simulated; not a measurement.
{"formula": "NbI5", "space_group": "P-1", "property": "the band gap in the modified Becke–Johnson potential, a semilocal stand-in for a hybrid", "method": {"name": "the mBJ potential, starting from the crystal as relaxed in r²SCAN+rVV10", "program": "VASP 6.6.1", "run_in": "mBJ", "in_general": "Tran and Blaha's potential (2009) is made for gaps. It is self-consistent on the ground state's structure and magnetic order, without spin–orbit coupling. In our tests against measured gaps, it erred by 0.2 eV without bias for 29 common s–p semiconductors, where r²SCAN was 0.55 too low. mBJ averaged 0.7 too low for wide-gap insulators, 0.4 for empty d shells and 1.3 for copper(I). Open d shells can be far off. VASP gives the potential and its levels, and our own scripts find the band edges.", "caveats": ["The authors of mBJ fitted its two parameters to the measured band gaps of 23 solids, and this crystal may have been among them."]}, "structure": {"cell": {"a": 7.031, "b": 7.623, "c": 10.353, "alpha": 108.98, "beta": 90.95, "gamma": 116.28}, "sites": [["Nb", "2i", 0.1069, 0.2231, 0.2236], ["I", "2i", 0.0759, 0.8129, 0.558], ["I", "2i", 0.1272, 0.6113, 0.85], ["I", "2i", 0.2479, 0.1897, 0.9542], ["I", "2i", 0.3167, 0.0052, 0.2507], ["I", "2i", 0.4606, 0.592, 0.3369]], "relaxed_in": "r²SCAN+rVV10", "starting_structure": "a measured one from the Crystallography Open Database"}, "values": {"band_gap_in_mBJ_in_eV": 0.95, "excess_of_the_least_direct_gap_over_the_band_gap_in_mBJ_in_eV": 0.09}, "notes_on_the_results": {"notes": ["Band gap in mBJ, by VASP, on the structure that r²SCAN+rVV10 gave: 0.95 eV, indirect, from Γ to a point near k = (0.33, 0.14, −0.34). The least direct gap is 1.04 eV, at Γ. Here k is in the reciprocal axes of the conventional cell.", "The potential's strength c, which follows from the cell's mean of |∇ρ|/ρ, is 1.24. Becke and Johnson's own potential has c = 1.", "Band gap in r²SCAN+rVV10 itself, by our DFT code in the ground state: 0.87 eV, indirect, from Γ to a point near k = (0.33, 0.14, −0.34)."]}, "run_times": {"this_calculation": ["VASP, mBJ ground state and band-edge search (12 atoms, 48 k-points): 9.1 min on 16 vCPUs (AMD EPYC)."]}}